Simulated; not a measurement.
{"formula": "GaAl3P4", "space_group": "P-43m", "property": "a dopant's or impurity's charge states, levels and formation energy", "of": {"defect": "Y on Al's site"}, "series": ["Guests on Al's site in GaAl3P4 (P-43m)", "Y on Al's site in different crystals"], "results": {"r²SCAN": {"method": {"name": "r²SCAN supercell at one k-point, searched from several starting structures in PBEsol, corrected for its size, and set against HSE06's band edges, with the energies of the states that are stable or nearly so from a larger supercell of 96 atoms", "program": "VASP 6.6.1 for the supercells and the alignment of the band edges, and our DFT code for the host's permittivities, gap in HSE06 and competing phases, with our own scripts for the search, the relaxations and the size correction", "known_error": "As it's run here, against 16 measured levels of s and p elements on a site (12 in Si or Ge), this method was 0.09 eV off on average, or 7% of the gap (34% at worst), where guessing mid-gap is 31% off. That passed our mark. It gave no value for 2 more. The tests of the method as it's run here weren't blind: the calculation, and our rules for which values count, were refined after results on those cases had been seen, though nothing was fitted to them. Formation energies were checked only for 8 interstitial 3d metals in Si, and were 0.43 eV (16%) from measured ones on average, and mostly too low.", "formation_energies": "They are VASP's, all shifted by under 0.01 eV, which is our DFT code's difference from it on single points at a charge of 0, each with its own elements. That is because VASP's PAW files here are lighter."}, "values": {"host_band_gap_in_HSE06_eV": 2.31, "stable_charges": [0], "transition_levels": [], "formation_energy_with_fermi_level_at_valence_band_top_eV": {"+1": 2.75, "0": 2.35, "-1": 5.07}, "formation_energy_with_fermi_level_in_mid_gap_eV": 2.35, "growth_for_these_energies": {"favours_the_defect": "most", "chemical_potentials_from_elements_at_0_K_eV": {"Y": -3.71, "Al": -1.45}, "in_equilibrium_with": ["solid AlP from the Materials Project", "solid YP from the Materials Project"]}}, "bader_charges": {"method": "Bader's partition of r²SCAN's density in our DFT code, on VASP's structures and spins, in units of e. They are usually much smaller than formal charges.", "by_the_cell's_charge": {"0": {"guest": 1.84, "atom_that_it_replaces": 2.21, "nearest_neighbours": [{"element": "P", "count": 4, "mean_charge": -1.81, "in_the_perfect_crystal": -1.89}]}}}, "second_code": {"method": "Our DFT code repeated the stable states in r²SCAN as single points on VASP's structures and spins, with its own PAW files and its own energies of the elements. It then searched each for a lower electronic state, with the spin free and the atoms held. The structures, the band edges, any change in a larger supercell and any hydrogen-like estimate are taken from the first calculation, so those aren't checked.", "formation_energy_from_the_elements_in_mid_gap": {"VASP_eV": 0.09, "dft_eV": 0.1}, "search_by_charge": {"0": "It found no state more than 0.05 eV lower."}}}, "HSE06": {"method": {"name": "HSE06 supercell at one k-point, with the atoms relaxed from where r²SCAN left them after a search in PBEsol, and corrected for its size, with r²SCAN's changes of energy in a larger supercell of 96 atoms", "program": "Our DFT code, after the semilocal runs in VASP 6.6.1, with our own scripts for the search, the relaxations and the size correction", "known_error": "As it's run here, against 18 measured levels of s and p elements on a site (13 in Si or Ge), this method was 0.08 eV off on average, or 9% of the gap (36% at worst), and mostly too high, where guessing mid-gap is 32% off. That passed our mark. The tests of the method as it's run here weren't blind: the calculation, and our rules for which values count, were refined after results on those cases had been seen, though nothing was fitted to them."}, "values": {"host_band_gap_eV": 2.31, "stable_charges": [0], "transition_levels": []}}, "DD-RSH-CAM": {"method": {"name": "DD-RSH-CAM supercell at one k-point, with the atoms relaxed from where r²SCAN left them after a search in PBEsol, and corrected for its size, with r²SCAN's changes of energy in a larger supercell of 96 atoms", "program": "Our DFT code, after the semilocal runs in VASP 6.6.1, with our own scripts for the search, the relaxations and the size correction", "known_error": "As it's run here, against 16 measured levels of s and p elements on a site (13 in Si or Ge), this method was 0.10 eV off on average, or 10% of the gap (42% at worst), and mostly too high, where guessing mid-gap is 31% off. That passed our mark. It gave no value for 2 more. The tests of the method as it's run here weren't blind: the calculation, and our rules for which values count, were refined after results on those cases had been seen, though nothing was fitted to them."}, "values": {"host_band_gap_eV": 2.46, "stable_charges": [0], "transition_levels": []}}}, "agreement": "The functionals r²SCAN, HSE06 and DD-RSH-CAM agree that this defect stays neutral, with no donor or acceptor level. These results aren't independent: the hybrids start from r²SCAN's structures and spins, or from each other's, and try no other charge, and r²SCAN takes HSE06's band edges.", "formation_energy_from_the_elements_in_mid_gap": {"about": "The guest comes from its element at 0 K, and any atom that it replaces returns to its own, so no compound limits their chemical potentials. The Fermi level is in the middle of HSE06's gap, and each method has its own lowest charge there. The elements have r²SCAN's structures and magnetic orders in each method, but for weak moments and moves worth under 0.05 eV, and any change that r²SCAN found in a larger supercell is added in each. Unless it's noted otherwise, the r²SCAN and rev-vdW-DF2 values are VASP's, shifted by our DFT code's difference from it on single points in r²SCAN. The HSE06 value comes from the same code and supercells as its levels, with no dispersion forces. The rev-vdW-DF2 value comes from single points in VASP on r²SCAN's structures and spins, at each charge within 0.5 eV of the lowest in r²SCAN. HSE06's and rev-vdW-DF2's formation energies haven't been checked against measurements. HSE06's value rests on elemental Y, and a hybrid is poorly suited to a metal with partly filled d bands.", "r²SCAN": {"program": "VASP, shifted towards our DFT code", "charge": 0, "energy_eV": 0.1}, "HSE06": {"program": "our DFT code", "charge": 0, "energy_eV": 0.1, "by_charge_with_fermi_level_at_valence_band_top_eV": {"0": 0.1}}, "rev-vdW-DF2": {"program": "VASP, shifted towards our DFT code", "charge": 0, "energy_eV": 0.35}, "agreement": {"on_the_sign": "too near zero to tell", "spread_eV": 0.25, "spread_as_percent_of_the_mean_size": 136}}, "explaining_quantities": {"about": "These are for the first supercell, and the charges that came out stable, except those whose energy is only an estimate. Each functional relaxes from the last one's structure, and stops once it's predicted to gain under 8 meV more (16 in r²SCAN, after its first step), so distances may be a few hundredths of an Å off its own minimum, or still the last one's. One k-point can split bonds that should be equal, by as much as 6% for a soft centre in a narrow gap, and so a splitting of that size doesn't show a real distortion. A guest's move off its site may be false too. Orbitals are Kohn–Sham ones at the supercell's one k-point, which misses the band edges, and count from that functional's own valence-band top with no correction for the cell's charge, so they aren't transition levels. The nearest atoms needn't all be bonded.", "host_band_edges_on_r²SCAN's_structure_with_the_mean_potentials_aligned": {"r²SCAN": {"valence_band_top_eV": 0.0, "conduction_band_bottom_eV": 1.94}, "HSE06": {"valence_band_top_eV": -0.29, "conduction_band_bottom_eV": 2.02}}, "host_static_permittivity_in_r²SCAN_principal_values": [10.0, 10.0, 10.0], "r²SCAN": {"moments_and_shares": "within VASP's atomic spheres", "nearest_atoms_of_the_replaced_atom_Å": {"P": [2.37, 2.37, 2.37, 2.37]}, "by_charge": {"0": {"no_atom_moved_in_this_functional": true, "nearest_atoms_Å": {"P": [2.63, 2.63, 2.63, 2.64]}, "guest_off_its_site_Å": 0.03, "largest_move_of_a_host_atom_Å": 0.28, "the_cell's_moment_μB": 0, "highest_filled_orbital": {"eV": -0.37, "percent_on_the_guest": 17}, "lowest_empty_orbital": {"eV": 2.26, "percent_on_the_guest": 20}}}}, "HSE06": {"moments_and_shares": "Hirshfeld's and Voronoi's, in our DFT code", "nearest_atoms_of_the_replaced_atom_Å": {"P": [2.37, 2.37, 2.37, 2.37]}, "by_charge": {"0": {"nearest_atoms_Å": {"P": [2.64, 2.65, 2.65, 2.65]}, "guest_off_its_site_Å": 0.03, "largest_move_of_a_host_atom_Å": 0.29, "the_cell's_moment_μB": 0, "highest_filled_orbital": {"eV": -0.43, "percent_on_the_guest": 6}, "lowest_empty_orbital": {"eV": 2.66, "percent_on_the_guest": 6}}}}, "DD-RSH-CAM": {"moments_and_shares": "Hirshfeld's and Voronoi's, in our DFT code", "nearest_atoms_of_the_replaced_atom_Å": {"P": [2.37, 2.37, 2.37, 2.37]}, "by_charge": {"0": {"nearest_atoms_Å": {"P": [2.64, 2.65, 2.65, 2.65]}, "guest_off_its_site_Å": 0.03, "largest_move_of_a_host_atom_Å": 0.29, "the_cell's_moment_μB": 0, "highest_filled_orbital": {"eV": -0.42, "percent_on_the_guest": 6}, "lowest_empty_orbital": {"eV": 2.84, "percent_on_the_guest": 6}}}}}, "structure": {"host": {"relaxed_in": "r²SCAN", "relaxed_by": "our DFT code", "cell": {"a": 5.473}, "sites": [["Ga", "1a", 0, 0, 0], ["Al", "3c", 0, 0.5, 0.5], ["P", "4e", 0.2502, 0.2502, 0.2502]], "starting_structure": "an ordered model of a disordered alloy, made by putting other elements into a structure from the Materials Project or the Crystallography Open Database and relaxing it with the learned potential PET-OMat"}, "defect_in_r²SCAN": {"supercell_vectors_Å": [[-5.473, -5.473, 5.473], [-5.473, 5.473, 5.473], [-5.473, 0.0, -10.945]], "the_16_nearest_atoms_from_the_guest_by_charge_Å": {"0": [["P", 1.54, 1.5, 1.52], ["P", -1.52, 1.49, -1.54], ["P", -1.5, -1.57, 1.5], ["P", 1.5, -1.56, -1.51], ["Al", -2.77, -0.05, 2.75], ["Ga", 0.01, 2.76, 2.77], ["Al", -2.78, 2.76, -0.02], ["Al", 2.78, -0.05, -2.77], ["Al", 2.8, 2.76, 0.0], ["Ga", 0.01, 2.76, -2.8], ["Al", 2.79, -0.03, 2.77], ["Al", -2.78, -0.03, -2.8], ["Al", -2.77, -2.82, -0.01], ["Al", 2.78, -2.82, -0.02], ["Ga", 0.01, -2.83, 2.78], ["Ga", 0.0, -2.83, -2.8]]}}}, "notes": {"on all the methods": ["Charges from +2 to −2 were calculated, in a supercell of 48 atoms whose images lie 9.5 Å apart. There, at one mean-value k-point, away from Γ, VASP relaxed 31 defect structures with PBEsol, and then, with r²SCAN, the best at each charge that the defect held. A relaxation stops, often at its first step in the second functional, once it is predicted to gain under 4 meV more in the first or 8 meV in the second (16 after its first step), and that gain is counted. One that runs out of steps may have up to 50 meV left. The size correction (after Kumagai and Oba) uses a static permittivity of 10.0. Of the structures in PBEsol, 12 began from random distortions, at charges of +1, 0 and −1. Where PBEsol left other forms near the best there, the lowest few were relaxed in r²SCAN too. Last, one in PBEsol began from the best structure of a nearby charge. That stage found no clearly lower state that is counted.", "An electron that might trap itself beside it wasn't sought.", "Only the nearest neighbours are listed, so longer bonds may be left out.", "Every value leaves out spin–orbit coupling, which in r²SCAN narrows the host's gap by 0.02 eV (1%).", "The host was relaxed with its symmetry kept. On a coarser k-mesh that both codes took, VASP's gap with the supercell's PAW files differs from our DFT code's in HSE06 by +0.003 eV (+0.1%), and in DD-RSH-CAM by +0.009 eV (+0.4%).", "DD-RSH-CAM's share of exact exchange comes from the electronic permittivity in r²SCAN, and wasn't made self-consistent. Fitted to the screening in the random-phase approximation on r²SCAN's bands, its inverse range is 1.24 Å⁻¹.", "The search can still miss a lower structure. In 91 settled defects of a random sample, twelve further random starting structures at each charge that they held lowered the least energy at some Fermi level by over 0.1 eV in 11, in r²SCAN's first supercell. The median of those falls was 0.4 eV (17% of the gap), and the largest 1.9 eV. Counting unstable charges too, 27 of 424 states fell by over 0.1 eV. This record's values include no such further random structures.", "To scale any error here, 0.1 eV is 4.3% of this crystal's gap in HSE06. The tests and other runs of ours that the methods' notes cite mostly used earlier builds of the programs."], "on r²SCAN": ["Aligned by the mean electrostatic potential, HSE06's valence-band top lies 0.29 eV below r²SCAN's, and its conduction-band bottom 0.08 eV above r²SCAN's, whose gap is 1.94 eV with the supercell's settings. Unless it is said below, a deep level stays put while those edges move, so its depth changes by that edge's shift.", "With r²SCAN, VASP also relaxed the states that are stable or nearly so in a larger supercell, of 96 atoms whose images lie 13.4 Å apart, and corrected them likewise. That changed their energies by +0.04 eV at 0. The results include those changes, while the structures are the first cell's. Any other charge takes the change of the nearest one that was repeated. Counting from the valence-band top, the first cell alone gave no level in the gap.", "The defect is neutral at every Fermi level, with no level in the gap. No positive state was found to be stable in the gap (though the crossing (+1/0) lies only 0.40 eV inside the valence band). No negative state was found to be stable in the gap (though the crossing (0/−1) lies only 0.41 eV inside the conduction band).", "At a charge of 0, it has 4 P at 2.63 Å, where Al had 4 P at 2.37 Å.", "These energies put the crystal 3 meV per atom above its competing phases of other formulas, which is within the functional's error, so it is taken as level with them, which narrows the chemical potentials' range or fixes them.", "With the Fermi level at the valence-band top, the formation energy is 3.52 eV at a charge of +2 and 8.06 eV at −2. By these runs those charges are never stable, and in a larger cell the defect may not keep them.", "At a charge of +1 and −1, where it isn't stable, the last carriers may be the band's own, which only so small a cell holds near the defect.", "The chemical potentials rest on energies at 0 K in r²SCAN, by our DFT code, of the elements, the host and any competing phases, each relaxed within its symmetry and searched for lower magnetic states in small cells. Those phases were picked from lists of known and predicted crystals by earlier calculations and learned potentials' estimates, so one may have been missed. Unmeasured cells that seem to be only the host with a little of the guest weren't counted.", "The formation energy depends only on the difference between the two chemical potentials, and other pairs may give the same."], "on HSE06": ["Our DFT code then relaxed the perfect cell and five of the defect's structures in HSE06, on the same lattice. The perfect cell's atoms hardly moved. The valence-band top and the gap of 2.31 eV are HSE06's by our DFT code for the crystal's own cell, whose atoms were relaxed likewise, but on a k-mesh and with its symmetry kept. That hardly changed the gap.", "At each structure's end our DFT code searched for a lower electronic state, with the net spin free. The atoms were held in that search, so it can miss a state that is lower only once they have moved. For the states that count it found none more than 0.03 eV lower.", "With r²SCAN, VASP also relaxed the states that are stable or nearly so in a larger supercell, of 96 atoms whose images lie 13.4 Å apart, and corrected them likewise. That changed their energies by +0.04 eV at 0. HSE06 wasn't run in that cell, and its energies at those charges are given the same changes. Any other charge takes the change of the nearest one that was repeated.", "The defect is neutral at every Fermi level, with no level found in the gap. No positive state was found to be stable in the gap (though the crossing (+1/0) lies only 0.27 eV inside the valence band). No negative state was found to be stable in the gap (though the crossing (0/−1) lies only 0.34 eV inside the conduction band).", "Counting from the valence-band top, the study from r²SCAN's energies, in the same gap, has no level in the gap.", "At a charge of 0, it has 4 P at 2.65 Å, where Al had 4 P at 2.37 Å.", "The defect's own relaxation in HSE06 gained 0.01 eV at +2, 0.04 eV at +1, 0.00 eV at 0, 0.00 eV at −1 and 0.01 eV at −2."], "on DD-RSH-CAM": ["Our DFT code then relaxed the perfect cell and five of the defect's structures in DD-RSH-CAM, on the same lattice. The perfect cell's atoms moved by up to 0.01 Å, which gained 0.01 eV, and the defect's structures were given the same moves beforehand. The valence-band top and the gap of 2.46 eV are DD-RSH-CAM's by our DFT code for the crystal's own cell, whose atoms were relaxed likewise, but on a k-mesh and with its symmetry kept. That widened the gap by 0.01 eV. DD-RSH-CAM's share of exact exchange falls from 100% at short range to 13% at long range, which is the inverse of the crystal's electronic permittivity, and is half way between at 0.4 Å.", "At each structure's end our DFT code searched for a lower electronic state, with the net spin free. The atoms were held in that search, so it can miss a state that is lower only once they have moved. For the states that count it found none more than 0.03 eV lower.", "With r²SCAN, VASP also relaxed the states that are stable or nearly so in a larger supercell, of 96 atoms whose images lie 13.4 Å apart, and corrected them likewise. That changed their energies by +0.04 eV at 0. DD-RSH-CAM wasn't run in that cell, and its energies at those charges are given the same changes. Any other charge takes the change of the nearest one that was repeated.", "The defect is neutral at every Fermi level, with no level found in the gap. No positive state was found to be stable in the gap (though the crossing (+1/0) lies only 0.15 eV inside the valence band). No negative state was found to be stable in the gap (though the crossing (0/−1) lies only 0.26 eV inside the conduction band).", "Counting from the valence-band top, the study from r²SCAN's energies, in HSE06's gap of 2.3 eV, has no level in the gap.", "At a charge of 0, it has 4 P at 2.65 Å, where Al had 4 P at 2.37 Å.", "The defect's own relaxation in DD-RSH-CAM gained 0.02 eV at +2, 0.04 eV at +1, 0.00 eV at 0, 0.01 eV at −1 and 0.01 eV at −2."]}, "run_times": ["HSE06 single point, with a search for lower states, in our DFT code (48 atoms): 61 s on 8 vCPUs (AMD EPYC).", "HSE06 relaxation, with a search for lower states, in our DFT code, 6 runs (48 atoms): 26 to 394 s each on 8 vCPUs (AMD EPYC, Intel Xeon).", "HSE06 band edges of the host in our DFT code (8 atoms): 6 s on 16 vCPUs (AMD EPYC).", "HSE06 relaxation of the host's own cell in our DFT code (8 atoms): 13 s on 8 vCPUs (AMD EPYC).", "HSE06 band edges of the host in our DFT code (8 atoms): 11 s on 8 vCPUs (AMD EPYC).", "DD-RSH-CAM single point, with a search for lower states, in our DFT code (48 atoms): 70 s on 8 vCPUs (AMD EPYC).", "DD-RSH-CAM relaxation, with a search for lower states, in our DFT code, 6 runs (48 atoms): 40 to 479 s each on 8 vCPUs (AMD EPYC, Intel Xeon).", "DD-RSH-CAM band edges of the host in our DFT code (8 atoms): 5 s on 16 vCPUs (AMD EPYC).", "DD-RSH-CAM relaxation of the host's own cell in our DFT code (8 atoms): 17 s on 8 vCPUs (AMD EPYC).", "DD-RSH-CAM band edges of the host in our DFT code (8 atoms): 25 s on 8 vCPUs (Intel Xeon).", "HSE06 single point of a reference in our DFT code, 2 runs (1 to 2 atoms): 11 to 20 s each on 8 vCPUs (AMD EPYC).", "r²SCAN single point, with a search for lower states, in our DFT code, 2 runs (48 atoms): 26 to 31 s each on 8 vCPUs (AMD EPYC).", "r²SCAN single point of a reference in our DFT code, 2 runs (1 to 2 atoms): 7 to 18 s each on 8 vCPUs (Intel Xeon)."]}